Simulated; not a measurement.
{"formula": "Na3Bi2NpS6", "space_group": "C2/m", "property": "refractive index and optical absorption", "method": {"name": "r²SCAN by independent particles, moved to HSE06's gap, without excitons, local fields, phonons or spin–orbit coupling", "program": "dft", "known_error": "In our test on PbTe, whose gap spin–orbit coupling nearly closes, this method falsely made it a solar cell of 28% efficiency."}, "notes": ["In a magnet one shift for all transitions is crude, and those within an ion's own shell, which colour many such crystals, are missing. With Bi and Np, spin–orbit coupling could lower the edge by anything from almost nothing to about 1.2 eV, and no value from this spectrum is corrected for that. If p, d or f levels of Bi and Np form a band edge, spin–orbit coupling mixes them, which can brighten a weak or forbidden transition, though not one that parity forbids, and can shrink the spread between polarisations. r²SCAN misplaces the f levels of Np, so the transitions from or to them are unreliable.", "Spin–orbit coupling, which is left out, splits a partly filled f shell, and may change the gap and this spectrum markedly.", "The onsets share the error of HSE06's gap. We have no test on such magnets, and in our tests on four magnetic dioxides of actinides HSE06 missed the measured gap by 0.3 eV on average.", "The remaining notes are on the crystal's structure and ground state.", "A partly filled 5f shell has several states in r²SCAN, and a calculation can end in one that is up to 0.1 eV per atom above the lowest, with another gap and another ranking of the magnetic orders.", "The ground state's moments on neptunium are the spins alone, without the orbital moments that spin–orbit coupling brings. The real moments on neptunium, and their order, may be quite different, or they may vanish.", "r²SCAN puts the filled 5f levels of neptunium too high and the empty ones too low, so the real gap may be much wider than r²SCAN's.", "The ground state's two gaps alone don't show whether spin–orbit coupling has inverted the bands.", "With spin–orbit coupling a gap in r²SCAN is usually too narrow, unless the bands are inverted, so it needn't be nearer the real one than the gap without.", "r²SCAN can choose the wrong magnetic order, or give one to a crystal that really has none."], "caution": "Some of these results are doubtful; see the notes after them.", "values": {"refractive_index_at_long_wavelengths": 2.55, "electronic_permittivity": 6.52, "refractive_index_at_589_nm": 2.74, "refractive_index_at_589_nm_by_polarisation": {"perpendicular to the ab plane": 2.6, "at 20° from a": 2.81, "at 20° from b": 2.81}, "birefringence_at_long_wavelengths": 0.164, "birefringence_at_589_nm": 0.209, "abbe_number": null, "onset_of_direct_absorption_at_1_per_μm_eV": 2.65, "onset_above_band_gap_eV": 0.43, "onset_of_direct_absorption_at_10_per_μm_eV": 3.81, "direct_absorption_at_589_nm_per_μm": 0, "efficiency_of_an_ideal_solar_cell_0.5_μm_thick_by_direct_absorption_percent": 9.2}, "structure": {"cell": {"a": 7.035, "b": 12.183, "c": 7.113, "beta": 109.21}, "sites": [["Na", "2a", 0, 0, 0], ["Na", "4g", 0, 0.33, 0], ["Bi", "4h", 0, 0.1664, 0.5], ["Np", "2d", 0, 0.5, 0.5], ["S", "4i", 0.2469, 0, 0.7381], ["S", "8j", 0.2452, 0.3339, 0.7374]], "relaxed_in": "r²SCAN", "starting_structure": "a calculated one from the Alexandria database"}, "ground_state": {"method": "r²SCAN", "program": "dft", "energy_above_hull_meV_per_atom": 2, "magnetic_order": "antiferromagnetic", "kind_of_order_is_decided_in_this_method": false}, "notes_on_the_results": {"notes": ["Spin–orbit coupling takes much of r²SCAN's gap, so this spectrum, which lacks it, may be far from the real one.", "Every transition is moved up by 0.97 eV, which makes the least direct gap 2.22 eV, as in HSE06. That is also its band gap, to within 0.02 eV.", "The transition across r²SCAN's least direct gap is forbidden or nearly so: its Kane energy 2|p|²/m is under 0.01 eV. The first transition at that point whose mean Kane energy is 1 eV or more lies 2.05 eV higher.", "Direct absorption that is under 1 per μm, but can still matter in a thick piece, begins at the least direct gap of 2.22 eV.", "Some polarisation reaches 1 per μm at 2.62 eV, and at 2.71 eV all of them do, a spread of 0.09 eV. The first polarisation lies at 26° from b and the last nearly perpendicular to the ab plane, 86° apart.", "Up to 9 eV, the mean ε₂, smoothed by 0.1 eV, has peaks of 17 at 5.1 eV and 5.6 at 8.5 eV.", "The mean index rises by 0.1894 from 656 to 486 nm, for an Abbe number of 9.2, which doesn't count, since the crystal absorbs at or near those wavelengths.", "Sunlight (AM1.5G) offers 10.4 mA/cm² above the band gap of 2.21 eV, of which a film 500 nm thick on a mirror, with no reflection at its front, absorbs 5.3. With only the radiative loss of a perfect absorber with that gap, a film's efficiency would be 9.2%.", "The remaining notes are on the crystal's structure and ground state.", "Its orders lie further apart than couplings of spins could put them, mostly by their fillings of the 5f orbitals, so the order is in doubt."]}, "run_times": {"this_property": ["HSE06 single point with band energies, 2 runs (24 atoms, 18 k-points, bands at 6 k-points, spin-polarised): 24 to 27 min each on 32 vCPUs (Intel Xeon).", "PBEsol+U single point, 2 runs (24 atoms, 4 k-points, spin-polarised): 26 to 89 s each on 4 vCPUs (Intel Xeon).", "PBEsol+U single point (24 atoms, 4 k-points, spin-polarised): 32 s on 16 vCPUs (AMD EPYC).", "PBEsol+U search for the lowest filling of the orbitals (24 atoms, 4 k-points, spin-polarised, light settings): 6.8 min on 4 vCPUs (Intel Xeon).", "r²SCAN single point with independent-particle optics (24 atoms, 80 k-points, 130 empty bands, k·p interpolation between the k-points, spin-polarised): 29 min on 32 vCPUs (Intel Xeon).", "r²SCAN single point with independent-particle optics (24 atoms, 80 k-points, 1 k-point for the optics, 60 empty bands, spin-polarised): 4.9 min on 16 vCPUs (AMD EPYC).", "Together these used 44 vCPU-hours."]}}